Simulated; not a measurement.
{"formula": "NbRu4Ga3", "space_group": "Pmmm", "property": "Bader charges", "method": {"name": "r²SCAN, with Bader's analysis of the density", "program": "our DFT code", "known_error": "In our tests on over 100 crystals, our DFT code's and VASP's mean charges of an element differed by 0.01 e in the median, and by about 0.3 e at most, in perchlorates, where our DFT code's match a calculation with all the electrons."}, "notes": ["Sites are numbered by element in the order of the structure's list, and are given only where an element's atoms differ by 0.05 e or more.", "A Bader charge is not an oxidation state: in a salt it's usually smaller, and in an alloy it also counts how the atoms share the space.", "Our own script averages the atoms' charges, and gives any maximum of the density on a bond between two like atoms of a non-metal or metalloid to those atoms.", "Electrons between the atoms, as in an electride, count as an atom's unless the density has a maximum there."], "structure": {"cell": {"a": 3.099, "b": 4.289, "c": 8.468}, "sites": [["Nb", "1a", 0, 0, 0], ["Ru", "1f", 0.5, 0.5, 0], ["Ru", "1h", 0.5, 0.5, 0.5], ["Ru", "2s", 0.5, 0, 0.2512], ["Ga", "1c", 0, 0, 0.5], ["Ga", "2r", 0, 0.5, 0.2526]], "relaxed_in": "r²SCAN", "starting_structure": "a calculated one from the Alexandria database"}, "values": {"mean_charges_e": {"Nb": 1.36, "Ru": -0.7, "Ga": 0.48}, "charges_of_unlike_sites_e": {"Ru1": -0.82, "Ru2": -0.59, "Ru3": -0.7, "Ga1": 0.52, "Ga2": 0.46}, "mean_basin_volumes_Å3": {"Nb": 11.8, "Ru": 16.7, "Ga": 11.4}}, "ground_state": {"method": "r²SCAN", "program": "our DFT code", "energy_above_hull_meV_per_atom": 53, "magnetic_order": "none"}, "run_times": {"this_property": ["Our DFT code, r²SCAN single point with Bader charges (8 atoms, 704 k-points): 38 s on 4 vCPUs (AMD EPYC)."]}}